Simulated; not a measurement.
{"material": "Co(0001) on LaInO₃(100) (orthorhombic perovskite structure)", "family": "metal films on oxides and halides", "design": {"metal": "Co(0001)", "substrate": "LaInO3(100)"}, "interface": "Co(0001) on LaInO₃(100) (orthorhombic perovskite structure)", "metal_structure": "hcp", "model": "A clean film on a clean face, at 0 K. It is strained to a common cell with at least six of its atoms to a layer, and never to a smaller one or a multiple of that, even where the two lattices match, so it usually meets the face at many different sites. The work of adhesion is the work to part them, or twice the metal's surface energy if that is less. The contact angle follows from it by the Young–Dupré equation.", "method": "r²SCAN+rVV10 with PAW at 450 eV, in the DFT code. The learned potential PET-MAD searched for the face's reconstruction and the film's placing, and DFT relaxed the lowest that it found, with the ceramic's lower half held and the film's outer layers rigid. There is no dipole correction. Each material's crystal and surface energy, and an insulator's band edges, were calculated once beforehand, and aren't among this design's timed runs.", "check_against_measurements": {"summary": "The work of adhesion was compared with published wetting, mostly read at second hand (Harding 1970, Ogino 1973, Li 1992, Gladkikh 2015, and others). Nearly all is of liquid drops, whose works were divided by 0.78, the median ratio of the liquids' measured tensions to the calculated surface energies. On 46 pairs, changes were 0.73 J/m² off, against 0.84 for predicting none, but changes of substrate alone were no better than predicting none, and Fe, Co and Ni on silica came out about 1 J/m² too low. So the least change is supported only for a change of metal. A single contact angle, fitted to all pairs, does better, at 0.60. Pairs that reacted in the laboratory were left out, though some are allowed here, such as Ti on MgO. The angle was not scored, and the height and the barrier are unchecked. Three pairs that were found later, on Y₂O₃ and BaTiO₃, were missed by 0.4 to 0.6 J/m², and leave those figures nearly as they are. Only 16 of the listed crystals were compared, so the rest are unchecked, as are films of Sb, Bi and compounds.", "properties": {"work of adhesion": {"bar": "missed, with an error in a change of 0.73 J/m² where at most 0.45 was allowed, and 73% of signs right where 80% were needed", "least_change_taken_as_resolved": "0.8 J/m²"}}, "failed": {"a work of adhesion's change between two substrates": "an error in a change of 0.68 J/m², against a bar of 0.45 and 0.60 for predicting no change"}}, "warnings": ["The pair was screened for reactions by a potential with no spin, which can miss this metal's."], "caution": "Some of these results are doubtful; see the notes after them.", "work_of_adhesion_J_per_m2": 1.8, "work_to_part_J_per_m2": 1.8, "work_to_part_before_sides_relax_J_per_m2": 3.43, "work_to_part_by_PET_MAD_J_per_m2": 1.9, "given_back_as_sides_relax_J_per_m2": {"film": 0.09, "ceramic": 1.53}, "contact_angle_degrees": 107, "metal_surface_energy_J_per_m2": 2.55, "ceramic_surface_energy_mean_of_both_faces_J_per_m2": 1.37, "first_layer_above_highest_ceramic_atom_angstrom": 1.4, "first_layer_to_nearest_ceramic_atom": {"Co–O": {"least_angstrom": 1.91, "mean_angstrom": 2.41, "film_atoms": 28, "film_atoms_near_the_least": 18, "near_means_within_angstrom": 0.35}, "Co–La": {"least_angstrom": 3.09, "mean_angstrom": 3.54, "film_atoms": 28, "film_atoms_near_the_least": 14, "near_means_within_angstrom": 0.35}, "Co–In": {"least_angstrom": 2.67, "mean_angstrom": 3.15, "film_atoms": 28, "film_atoms_near_the_least": 14, "near_means_within_angstrom": 0.35}}, "in_the_top_angstrom_of_a_cell_of_the_bare_face": "3 O, 1 La and 2 In", "area_angstrom2": 141.0, "film_principal_strains": [-0.0057, -0.0373], "angle_as_laid_between_film_shortest_in_plane_bond_and_face_shortest_repeat_degrees": 0.0, "k_mesh": [3, 2, 1], "electron_barrier_with_HSE06_edges_eV": 1.61, "ceramic_HSE06_gap_on_its_mesh_eV": 4.39, "barrier_range_over_the_middle_atoms_eV": 0.95, "barrier_definition": "The bulk's HSE06 conduction edge, lined up on the electrostatic potential at the slab's middle atoms, less the slab's r²SCAN+rVV10 Fermi level. The range is the span of those atoms' line-ups. That span is between single sites of a thin, relaxed slab, and isn't the mean's error. In 173 test designs the innermost atoms alone moved the mean by at most about 0.25 eV.", "bulk_HSE06_and_r2SCAN_edges_seconds_on_16_CPUs": 162, "crystals": ["LaInO₃ is indexed in Pnma, with a = 5.934 Å, b = 8.219 Å, c = 5.718 Å, as DFT relaxed it. It started from the Crystallography Open Database's entry 2013696, which PET-MAD relaxed first."], "structure_relaxed_by_PET_MAD": {"cell_angstrom": [[-8.219, 0.0, 0.0], [0.0, -17.153, 0.0], [0.0, 0.0, 29.249]], "elements": ["O", "O", "O", "O", "O", "O", "La", "La", "La", "O", "O", "O", "In", "In", "In", "In", "In", "In", "O", "O", "O", "La", "La", "La", "O", "O", "O", "O", "O", "O", "O", "O", "O", "O", "O", "O", "La", "La", "La", "O", "O", "O", "In", "In", "In", "In", "In", "In", "O", "O", "O", "La", "La", "La", "O", "O", "O", "O", "O", "O", "O", "O", "O", "O", "O", "O", "La", "La", "La", "O", "O", "O", "In", "In", "In", "In", "In", "In", "O", "O", "O", "La", "La", "La", "O", "O", "O", "O", "O", "O", "O", "O", "O", "O", "O", "O", "La", "La", "La", "O", "O", "O", "In", "In", "In", "In", "In", "In", "O", "O", "O", "La", "La", "La", "O", "O", "O", "O", "O", "O", "Co", "Co", "Co", "Co", "Co", "Co", "Co", "Co", "Co", "Co", "Co", "Co", "Co", "Co", "Co", "Co", "Co", "Co", "Co", "Co", "Co", "Co", "Co", "Co", "Co", "Co", "Co", "Co", "Co", "Co", "Co", "Co", "Co", "Co", "Co", "Co", "Co", "Co", "Co", "Co", "Co", "Co", "Co", "Co", "Co", "Co", "Co", "Co", "Co", "Co", "Co", "Co", "Co", "Co", "Co", "Co", "Co", "Co", "Co", "Co", "Co", "Co", "Co", "Co", "Co", "Co", "Co", "Co", "Co", "Co", "Co", "Co", "Co", "Co", "Co", "Co", "Co", "Co", "Co", "Co", "Co", "Co", "Co", "Co", "Co", "Co", "Co", "Co", "Co", "Co", "Co", "Co", "Co", "Co", "Co", "Co", "Co", "Co", "Co", "Co", "Co", "Co", "Co", "Co", "Co", "Co", "Co", "Co", "Co", "Co", "Co", "Co"], "positions_angstrom": [[-4.254, -9.486, 5.5], [-4.254, -3.768, 5.5], [-4.254, -15.204, 5.5], [-8.079, -9.486, 5.5], [-8.079, -3.768, 5.5], [-8.079, -15.204, 5.5], [-2.056, -8.707, 6.146], [-2.056, -2.99, 6.146], [-2.056, -14.425, 6.146], [-6.166, -6.365, 6.036], [-6.166, -0.647, 6.036], [-6.166, -12.083, 6.036], [-8.105, -11.347, 6.436], [-8.105, -5.63, 6.436], [-8.105, -17.065, 6.436], [-4.227, -11.347, 6.436], [-4.227, -5.63, 6.436], [-4.227, -17.065, 6.436], [-2.057, -11.037, 6.503], [-2.057, -5.319, 6.503], [-2.057, -16.755, 6.503], [-6.167, -8.635, 6.546], [-6.167, -2.917, 6.546], [-6.167, -14.353, 6.546], [-3.632, -7.406, 7.494], [-3.632, -1.688, 7.494], [-3.632, -13.123, 7.494], [-0.48, -7.405, 7.493], [-0.48, -1.688, 7.493], [-0.48, -13.123, 7.493], [-4.57, -10.374, 8.282], [-4.57, -4.656, 8.282], [-4.57, -16.091, 8.282], [-7.757, -10.372, 8.28], [-7.757, -4.654, 8.28], [-7.757, -16.09, 8.28], [-2.056, -5.841, 8.975], [-2.056, -0.124, 8.975], [-2.056, -11.559, 8.975], [-6.165, -7.902, 9.017], [-6.165, -2.184, 9.017], [-6.165, -13.619, 9.017], [-8.184, -8.552, 9.302], [-8.184, -2.834, 9.302], [-8.184, -14.27, 9.302], [-4.146, -8.552, 9.303], [-4.146, -2.834, 9.303], [-4.146, -14.27, 9.303], [-2.055, -9.176, 9.425], [-2.055, -3.458, 9.425], [-2.055, -14.893, 9.425], [-6.165, -11.344, 9.75], [-6.165, -5.626, 9.75], [-6.165, -17.061, 9.75], [-3.622, -6.837, 10.513], [-3.622, -1.119, 10.513], [-3.622, -12.554, 10.513], [-0.487, -6.837, 10.513], [-0.487, -1.119, 10.513], [-0.487, -12.554, 10.513], [-4.543, -9.655, 11.114], [-4.573, -3.952, 11.121], [-4.62, -15.365, 11.128], [-7.748, -9.636, 11.111], [-7.706, -3.957, 11.113], [-7.76, -15.355, 11.129], [-2.008, -8.386, 11.985], [-2.092, -2.765, 12.198], [-2.036, -14.214, 12.279], [-6.153, -6.284, 12.192], [-6.22, -0.551, 12.207], [-6.149, -11.938, 12.242], [-0.039, -11.369, 12.259], [-0.017, -5.675, 12.255], [-0.081, -17.096, 12.253], [-4.028, -11.377, 12.259], [-4.074, -5.697, 12.261], [-4.134, -17.116, 12.222], [-2.025, -10.671, 12.583], [-2.052, -5.118, 12.429], [-2.108, -16.536, 12.438], [-6.119, -8.657, 12.572], [-6.138, -2.92, 12.592], [-6.175, -14.373, 12.636], [-3.491, -7.339, 13.629], [-3.77, -1.645, 13.499], [-3.643, -12.931, 13.686], [-0.465, -7.328, 13.612], [-0.486, -1.472, 13.725], [-0.458, -12.888, 13.733], [-4.445, -10.131, 14.028], [-4.552, -4.512, 13.975], [-4.606, -15.972, 14.044], [-7.687, -10.106, 13.95], [-7.891, -4.496, 14.02], [-7.769, -15.791, 13.935], [-2.027, -5.728, 14.877], [-2.309, -0.043, 14.86], [-2.063, -11.376, 14.966], [-6.052, -7.897, 14.81], [-6.22, -2.424, 14.891], [-6.127, -13.747, 14.916], [0.193, -8.556, 15.356], [-0.165, -2.898, 15.43], [-0.12, -14.33, 15.439], [-4.061, -8.547, 15.408], [-4.119, -2.936, 15.435], [-4.067, -14.353, 15.446], [-1.864, -9.027, 15.666], [-2.135, -3.412, 14.741], [-2.09, -14.904, 14.711], [-6.134, -11.498, 15.063], [-6.191, -5.637, 15.136], [-6.34, -0.107, 15.082], [-4.059, -6.25, 16.505], [-4.292, -0.798, 16.296], [-4.082, -11.284, 16.553], [-0.029, -6.269, 16.509], [-0.516, -0.152, 16.553], [-0.004, -11.291, 16.544], [-13.631, -3.834, 17.87], [-9.525, -3.845, 17.879], [-7.474, -5.052, 17.782], [-13.616, -6.293, 17.897], [-11.571, -5.051, 17.763], [-9.523, -6.297, 17.877], [-7.485, -7.544, 17.76], [-13.674, -8.786, 17.871], [-11.619, -7.524, 17.777], [-9.652, -8.82, 17.658], [-7.478, -9.98, 17.687], [-13.629, -11.251, 17.905], [-11.637, -10.025, 17.804], [-9.512, -11.27, 17.902], [-7.478, -12.488, 17.785], [-13.655, -13.71, 17.887], [-11.574, -12.526, 17.713], [-9.541, -13.707, 17.849], [-7.459, -14.889, 17.855], [-13.638, -16.086, 17.924], [-11.582, -14.914, 17.867], [-9.516, -16.134, 17.798], [-7.44, -17.33, 17.872], [-13.594, -18.539, 17.814], [-11.599, -17.345, 17.814], [-9.492, -18.58, 17.718], [-7.44, -2.662, 17.861], [-11.544, -2.672, 17.933], [-6.822, -3.883, 19.763], [-10.923, -3.881, 19.778], [-8.879, -5.093, 19.812], [-6.834, -6.319, 19.759], [-12.987, -5.08, 19.814], [-10.94, -6.319, 19.761], [-8.894, -7.579, 19.765], [-6.855, -8.773, 19.72], [-12.996, -7.563, 19.806], [-10.935, -8.767, 19.702], [-8.895, -9.971, 19.77], [-6.846, -11.222, 19.751], [-12.999, -9.979, 19.812], [-10.945, -11.229, 19.763], [-8.886, -12.462, 19.819], [-6.824, -13.666, 19.77], [-12.988, -12.462, 19.81], [-10.927, -13.666, 19.76], [-8.879, -14.906, 19.779], [-6.81, -16.12, 19.787], [-12.972, -14.884, 19.809], [-10.911, -16.126, 19.752], [-8.872, -17.349, 19.838], [-6.793, -18.571, 19.754], [-12.973, -17.342, 19.816], [-10.9, -18.544, 19.764], [-8.867, -2.624, 19.769], [-12.983, -2.634, 19.801], [-13.653, -3.869, 21.745], [-9.544, -3.869, 21.745], [-7.489, -5.094, 21.745], [-13.653, -6.32, 21.745], [-11.598, -5.094, 21.745], [-9.544, -6.32, 21.745], [-7.489, -7.545, 21.745], [-13.653, -8.77, 21.745], [-11.598, -7.545, 21.745], [-9.544, -8.77, 21.745], [-7.489, -9.995, 21.745], [-13.653, -11.22, 21.745], [-11.598, -9.995, 21.745], [-9.544, -11.22, 21.745], [-7.489, -12.446, 21.745], [-13.653, -13.671, 21.745], [-11.598, -12.446, 21.745], [-9.544, -13.671, 21.745], [-7.489, -14.896, 21.745], [-13.653, -16.121, 21.745], [-11.598, -14.896, 21.745], [-9.544, -16.121, 21.745], [-7.489, -17.346, 21.745], [-13.653, -18.572, 21.745], [-11.598, -17.346, 21.745], [-9.544, -18.572, 21.745], [-7.489, -2.644, 21.745], [-11.598, -2.644, 21.745], [-6.804, -3.869, 23.749], [-10.914, -3.869, 23.749], [-8.859, -5.094, 23.749], [-6.804, -6.32, 23.749], [-12.968, -5.094, 23.749], [-10.914, -6.32, 23.749], [-8.859, -7.545, 23.749], [-6.804, -8.77, 23.749], [-12.968, -7.545, 23.749], [-10.914, -8.77, 23.749], [-8.859, -9.995, 23.749], [-6.804, -11.22, 23.749], [-12.968, -9.995, 23.749], [-10.914, -11.22, 23.749], [-8.859, -12.446, 23.749], [-6.804, -13.671, 23.749], [-12.968, -12.446, 23.749], [-10.914, -13.671, 23.749], [-8.859, -14.896, 23.749], [-6.804, -16.121, 23.749], [-12.968, -14.896, 23.749], [-10.914, -16.121, 23.749], [-8.859, -17.346, 23.749], [-6.804, -18.572, 23.749], [-12.968, -17.346, 23.749], [-10.914, -18.572, 23.749], [-8.859, -2.644, 23.749], [-12.968, -2.644, 23.749]]}, "structure_relaxed_by_DFT": {"cell_angstrom": [[-8.219, 0.0, 0.0], [0.0, -17.153, 0.0], [0.0, 0.0, 29.249]], "elements": ["O", "O", "O", "O", "O", "O", "La", "La", "La", "O", "O", "O", "In", "In", "In", "In", "In", "In", "O", "O", "O", "La", "La", "La", "O", "O", "O", "O", "O", "O", "O", "O", "O", "O", "O", "O", "La", "La", "La", "O", "O", "O", "In", "In", "In", "In", "In", "In", "O", "O", "O", "La", "La", "La", "O", "O", "O", "O", "O", "O", "O", "O", "O", "O", "O", "O", "La", "La", "La", "O", "O", "O", "In", "In", "In", "In", "In", "In", "O", "O", "O", "La", "La", "La", "O", "O", "O", "O", "O", "O", "O", "O", "O", "O", "O", "O", "La", "La", "La", "O", "O", "O", "In", "In", "In", "In", "In", "In", "O", "O", "O", "La", "La", "La", "O", "O", "O", "O", "O", "O", "Co", "Co", "Co", "Co", "Co", "Co", "Co", "Co", "Co", "Co", "Co", "Co", "Co", "Co", "Co", "Co", "Co", "Co", "Co", "Co", "Co", "Co", "Co", "Co", "Co", "Co", "Co", "Co", "Co", "Co", "Co", "Co", "Co", "Co", "Co", "Co", "Co", "Co", "Co", "Co", "Co", "Co", "Co", "Co", "Co", "Co", "Co", "Co", "Co", "Co", "Co", "Co", "Co", "Co", "Co", "Co", "Co", "Co", "Co", "Co", "Co", "Co", "Co", "Co", "Co", "Co", "Co", "Co", "Co", "Co", "Co", "Co", "Co", "Co", "Co", "Co", "Co", "Co", "Co", "Co", "Co", "Co", "Co", "Co", "Co", "Co", "Co", "Co", "Co", "Co", "Co", "Co", "Co", "Co", "Co", "Co", "Co", "Co", "Co", "Co", "Co", "Co", "Co", "Co", "Co", "Co", "Co", "Co", "Co", "Co", "Co", "Co"], "positions_angstrom": [[-4.254, -9.486, 5.5], [-4.254, -3.768, 5.5], [-4.254, -15.204, 5.5], [-8.079, -9.486, 5.5], [-8.079, -3.768, 5.5], [-8.079, -15.204, 5.5], [-2.056, -8.707, 6.146], [-2.056, -2.99, 6.146], [-2.056, -14.425, 6.146], [-6.166, -6.365, 6.036], [-6.166, -0.647, 6.036], [-6.166, -12.083, 6.036], [-8.105, -11.347, 6.436], [-8.105, -5.63, 6.436], [-8.105, -17.065, 6.436], [-4.227, -11.347, 6.436], [-4.227, -5.63, 6.436], [-4.227, -17.065, 6.436], [-2.057, -11.037, 6.503], [-2.057, -5.319, 6.503], [-2.057, -16.755, 6.503], [-6.167, -8.635, 6.546], [-6.167, -2.917, 6.546], [-6.167, -14.353, 6.546], [-3.632, -7.406, 7.494], [-3.632, -1.688, 7.494], [-3.632, -13.123, 7.494], [-0.48, -7.405, 7.493], [-0.48, -1.688, 7.493], [-0.48, -13.123, 7.493], [-4.57, -10.374, 8.282], [-4.57, -4.656, 8.282], [-4.57, -16.091, 8.282], [-7.757, -10.372, 8.28], [-7.757, -4.654, 8.28], [-7.757, -16.09, 8.28], [-2.056, -5.841, 8.975], [-2.056, -0.124, 8.975], [-2.056, -11.559, 8.975], [-6.165, -7.902, 9.017], [-6.165, -2.184, 9.017], [-6.165, -13.619, 9.017], [-8.184, -8.552, 9.302], [-8.184, -2.834, 9.302], [-8.184, -14.27, 9.302], [-4.146, -8.552, 9.303], [-4.146, -2.834, 9.303], [-4.146, -14.27, 9.303], [-2.055, -9.176, 9.425], [-2.055, -3.458, 9.425], [-2.055, -14.893, 9.425], [-6.165, -11.344, 9.75], [-6.165, -5.626, 9.75], [-6.165, -17.061, 9.75], [-3.622, -6.837, 10.513], [-3.622, -1.119, 10.513], [-3.622, -12.554, 10.513], [-0.487, -6.837, 10.513], [-0.487, -1.119, 10.513], [-0.487, -12.554, 10.513], [-4.593, -9.663, 11.09], [-4.572, -3.91, 11.135], [-4.611, -15.362, 11.124], [-7.734, -9.644, 11.102], [-7.729, -3.923, 11.12], [-7.755, -15.361, 11.12], [-2.011, -8.447, 12.106], [-2.079, -2.749, 12.171], [-2.06, -14.188, 12.196], [-6.147, -6.235, 12.206], [-6.206, -0.546, 12.225], [-6.156, -11.973, 12.219], [-0.026, -11.379, 12.231], [-0.022, -5.658, 12.23], [-0.08, -17.092, 12.234], [-4.055, -11.377, 12.227], [-4.06, -5.66, 12.234], [-4.122, -17.107, 12.236], [-2.037, -10.766, 12.454], [-2.042, -5.072, 12.426], [-2.103, -16.518, 12.436], [-6.138, -8.627, 12.558], [-6.167, -2.931, 12.613], [-6.179, -14.355, 12.611], [-3.588, -7.27, 13.57], [-3.741, -1.576, 13.617], [-3.68, -12.947, 13.652], [-0.384, -7.286, 13.573], [-0.482, -1.506, 13.663], [-0.456, -12.941, 13.664], [-4.501, -10.105, 13.921], [-4.569, -4.456, 13.978], [-4.613, -15.896, 13.994], [-7.701, -10.113, 13.904], [-7.813, -4.47, 14.0], [-7.82, -15.799, 13.931], [-2.003, -5.751, 14.836], [-2.216, 0.002, 14.849], [-2.035, -11.384, 14.86], [-6.07, -8.053, 14.91], [-6.229, -2.372, 14.939], [-6.167, -13.744, 14.944], [0.057, -8.602, 15.362], [-0.122, -2.901, 15.412], [-0.1, -14.309, 15.414], [-4.0, -8.569, 15.346], [-4.098, -2.926, 15.422], [-4.086, -14.316, 15.412], [-1.961, -9.068, 14.913], [-2.093, -3.442, 14.777], [-2.102, -14.862, 14.771], [-6.116, -11.46, 15.005], [-6.154, -5.767, 15.05], [-6.324, -0.076, 14.999], [-3.962, -6.32, 16.397], [-4.431, -0.244, 16.497], [-4.007, -11.339, 16.438], [-0.014, -6.337, 16.41], [-0.394, -0.22, 16.465], [0.024, -11.368, 16.445], [-13.549, -3.9, 17.951], [-9.446, -3.897, 17.97], [-7.4, -5.154, 17.838], [-13.512, -6.377, 17.978], [-11.497, -5.15, 17.841], [-9.43, -6.378, 17.977], [-7.418, -7.602, 17.796], [-13.631, -8.836, 18.0], [-11.525, -7.616, 17.798], [-9.516, -8.841, 18.009], [-7.427, -10.041, 17.736], [-13.513, -11.298, 17.98], [-11.534, -10.046, 17.776], [-9.425, -11.302, 17.981], [-7.392, -12.511, 17.841], [-13.563, -13.777, 17.962], [-11.492, -12.552, 17.772], [-9.435, -13.778, 17.943], [-7.365, -14.93, 17.936], [-13.515, -16.164, 17.842], [-11.469, -14.93, 17.951], [-9.414, -16.171, 17.845], [-7.346, -17.412, 17.956], [-13.525, -18.653, 17.851], [-11.431, -17.419, 17.965], [-9.411, -18.669, 17.787], [-7.356, -2.75, 17.944], [-11.475, -2.747, 17.946], [-6.73, -3.956, 19.923], [-10.84, -3.954, 19.925], [-8.79, -5.152, 19.9], [-6.738, -6.386, 19.863], [-12.897, -5.148, 19.895], [-10.852, -6.389, 19.872], [-8.789, -7.612, 19.899], [-6.76, -8.845, 19.906], [-12.9, -7.614, 19.9], [-10.868, -8.842, 19.911], [-8.789, -10.068, 19.901], [-6.74, -11.287, 19.854], [-12.899, -10.062, 19.9], [-10.856, -11.292, 19.855], [-8.788, -12.53, 19.897], [-6.73, -13.728, 19.92], [-12.894, -12.53, 19.894], [-10.838, -13.723, 19.912], [-8.776, -14.984, 19.898], [-6.714, -16.19, 19.89], [-12.887, -14.982, 19.899], [-10.822, -16.187, 19.9], [-8.785, -17.42, 19.871], [-6.712, -18.641, 19.888], [-12.886, -17.416, 19.879], [-10.819, -18.646, 19.893], [-8.774, -2.693, 19.89], [-12.886, -2.693, 19.896], [-13.51, -3.941, 21.973], [-9.4, -3.941, 21.973], [-7.346, -5.166, 21.973], [-13.51, -6.392, 21.973], [-11.455, -5.166, 21.973], [-9.4, -6.392, 21.973], [-7.346, -7.617, 21.973], [-13.51, -8.842, 21.973], [-11.455, -7.617, 21.973], [-9.4, -8.842, 21.973], [-7.346, -10.067, 21.973], [-13.51, -11.292, 21.973], [-11.455, -10.067, 21.973], [-9.4, -11.292, 21.973], [-7.346, -12.518, 21.973], [-13.51, -13.743, 21.973], [-11.455, -12.518, 21.973], [-9.4, -13.743, 21.973], [-7.346, -14.968, 21.973], [-13.51, -16.193, 21.973], [-11.455, -14.968, 21.973], [-9.4, -16.193, 21.973], [-7.346, -17.419, 21.973], [-13.51, -18.644, 21.973], [-11.455, -17.419, 21.973], [-9.4, -18.644, 21.973], [-7.346, -2.716, 21.973], [-11.455, -2.716, 21.973], [-6.661, -3.941, 23.977], [-10.77, -3.941, 23.977], [-8.716, -5.166, 23.977], [-6.661, -6.392, 23.977], [-12.825, -5.166, 23.977], [-10.77, -6.392, 23.977], [-8.716, -7.617, 23.977], [-6.661, -8.842, 23.977], [-12.825, -7.617, 23.977], [-10.77, -8.842, 23.977], [-8.716, -10.067, 23.977], [-6.661, -11.292, 23.977], [-12.825, -10.067, 23.977], [-10.77, -11.292, 23.977], [-8.716, -12.518, 23.977], [-6.661, -13.743, 23.977], [-12.825, -12.518, 23.977], [-10.77, -13.743, 23.977], [-8.716, -14.968, 23.977], [-6.661, -16.193, 23.977], [-12.825, -14.968, 23.977], [-10.77, -16.193, 23.977], [-8.716, -17.419, 23.977], [-6.661, -18.644, 23.977], [-12.825, -17.419, 23.977], [-10.77, -18.644, 23.977], [-8.716, -2.716, 23.977], [-12.825, -2.716, 23.977]]}, "notes_on_the_results": {"warnings": ["The ceramic's top, from which the height is taken, is at its highest O, and 0.36 Å above the bare face's. Of the atoms in its outer 1 Å, 6 of 9 O have risen by 0.26 to 0.36 Å, 6 of 6 In have risen by 0.14 to 0.22 Å, 3 of 9 O have sunk by 0.69 to 0.83 Å and 3 of 3 La have sunk by 0.44 to 0.49 Å."]}, "run_times": ["search of a film's placings with PET-MAD (232 atoms): 371 s on 16 vCPUs (AMD EPYC).", "r²SCAN+rVV10 relaxation of a slab, 4 runs (112 to 232 atoms): 167 to 5,495 s each on 60 vCPUs (AMD EPYC, Intel Xeon).", "r²SCAN+rVV10 relaxation of a slab, 2 runs (120 atoms): 79 to 3,662 s each on 16 vCPUs (AMD EPYC, Intel Xeon).", "r²SCAN+rVV10 levels of a slab (232 atoms): 539 s on 60 vCPUs (Intel Xeon)."]}